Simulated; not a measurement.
{"formula": "C8H12ClN3O3S", "space_group": "P2_1", "property": "spin–orbit splittings at the band edges", "method": {"name": "r²SCAN with spin–orbit coupling", "program": "dft", "known_error": "In our tests on 11 semiconductors with no atom heavier than tellurium, r²SCAN's split-off energies were typically 5% under the measured ones (in Carrier and Wei, arXiv:cond-mat/0403409), while its gaps are usually too narrow, and its spin splittings have had only one test against measurement (Sakano et al., arXiv:1205.3005)."}, "notes": ["The bands, and so the gap, were made self-consistent with spin–orbit coupling, with no atom moved.", "Coordinates of k are in the reciprocal axes of the conventional cell.", "The remaining notes are on the crystal's structure and ground state.", "In a crystal of molecules, the gap in r²SCAN+rVV10 was typically 35 to 45% narrower than by G₀W₀ in our tests."], "structure": {"cell": {"a": 5.75, "b": 16.304, "c": 6.215, "beta": 114.63}, "sites": [["C", "2a", 0.0018, 0, 0.0404], ["C", "2a", 0.0436, 0.098, 0.7761], ["C", "2a", 0.1053, 0.5433, 0.1756], ["C", "2a", 0.1254, 0.2515, 0.3178], ["C", "2a", 0.3922, 0.237, 0.5099], ["C", "2a", 0.4062, 0.0706, 0.1437], ["C", "2a", 0.3857, 0.2588, 0.9132], ["C", "2a", 0.4471, 0.1714, 0.8702], ["H", "2a", 0.0259, 0.6334, 0.3859], ["H", "2a", 0.0501, 0.4213, 0.7303], ["H", "2a", 0.0781, 0.1996, 0.1938], ["H", "2a", 0.1237, 0.8119, 0.604], ["H", "2a", 0.126, 0.3074, 0.2204], ["H", "2a", 0.1797, 0.2667, 0.8548], ["H", "2a", 0.3002, 0.5324, 0.2996], ["H", "2a", 0.3109, 0.4335, 1.0091], ["H", "2a", 0.3222, 0.9884, 0.3526], ["H", "2a", 0.3539, 0.6564, 0.0174], ["H", "2a", 0.5099, 0.7764, 0.9025], ["H", "2a", 0.5328, 0.232, 0.4345], ["O", "2a", 0.0595, 0.7556, 0.5884], ["O", "2a", 0.3937, 0.1617, 0.6286], ["O", "2a", 0.373, 0.5815, 0.7171], ["N", "2a", 0.1245, 0.4443, 0.8974], ["N", "2a", 0.2468, 0.0172, 0.1902], ["N", "2a", 0.2918, 0.1111, 0.928], ["S", "2a", 0.4972, 0.818, 0.2653], ["Cl", "2a", 0.3188, 0.9229, 0.6638]], "relaxed_in": "r²SCAN+rVV10", "starting_structure": "a measured one from the Crystallography Open Database"}, "values": {"r²SCAN_gap_without_the_coupling_eV": 3.12, "r²SCAN_gap_with_the_coupling_eV": 3.12, "valence_top_at": "Γ", "conduction_bottom_at": "zone-boundary point k = (0.5, 0, −0.5)", "valence_spin_splitting_meV": 0, "valence_spin_splitting_coefficient_α_eV_Å": "under 0.05", "conduction_spin_splitting_meV": 0, "conduction_spin_splitting_coefficient_α_eV_Å": "under 0.05"}, "ground_state": {"method": "r²SCAN+rVV10", "program": "dft", "energy_above_hull_meV_per_atom": 207, "magnetic_order": "none"}, "notes_on_the_results": {"notes": ["Without the coupling, neither edge is a threefold level that lies clear of the other bands, so no split-off energy is given.", "Spins at the valence edge: the band's two branches lie within 1 meV of each other. Near Γ they have no splitting that is linear in k, or one with a coefficient under 0.05 eV Å.", "Spins at the conduction edge: the band's two branches lie within 1 meV of each other. Near the zone-boundary point k = (0.5, 0, −0.5) they have no splitting that is linear in k, or one with a coefficient under 0.05 eV Å.", "The remaining notes are on the crystal's structure and ground state.", "Its volume ends 7% smaller than in the measured structure from which it began. The calculation leaves out thermal and zero-point expansion."]}, "run_times": {"this_property": ["r²SCAN single point, 2 runs (56 atoms): 12 s (20 k-points) and 25 s (84 k-points) on 16 vCPUs (AMD EPYC).", "r²SCAN single point with band energies, 3 runs (56 atoms, 20 k-points): from 20 s (bands at 20 k-points) to 30 s (bands at 57 k-points) on 16 vCPUs (AMD EPYC), summing to 77 s.", "r²SCAN+SOC single point with band energies (56 atoms, 20 k-points, with a search for the band edges over many further k-points): 2.1 min on 16 vCPUs (AMD EPYC).", "Together these used 65 vCPU-minutes."]}}